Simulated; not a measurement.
{"material": "amorphous MgO on InAs", "family": "amorphous insulators on silicon, germanium and other cubic channels", "design": {"channel": "InAs", "host": "Mg", "guest": null, "share": 0.5, "nitrogen": 0}, "what": "one periodic stack of amorphous MgO and InAs(001), with two interfaces", "formula": "In48Mg98As40O110", "method": "A stack is periodic, with two abrupt interfaces on InAs(001), and has no native oxide, interlayer, hydrogen or fixed charge. Both of the channel's faces end in In. The insulator has just enough extra anions to take the electrons of the faces' cut bonds. The insulator was melted and quenched between the faces by the learned potential PET-MAD, with every mass set to 25 u, under restraints that keep the channel whole, its back bonds free of anions, the anions apart and the film unpolarised. Then r²SCAN relaxed it for up to about eight steps at one k-point, with the channel's inner planes held, and lined up the two sides by the potentials at their atoms. The insulator's edges are medians over 6 cells of the glass alone, which PET-MAD quenched and r²SCAN relaxed. They are from PBE0 with 1/ε∞ of exact exchange, in one snapshot of PET-MAD's zero-point and 300 K vibrations. The channel's edges are HSE06's at r²SCAN's lattice, with the valence edge raised as spin–orbit coupling raises r²SCAN's. The code is our DFT code, but for the channel's lattice and spin–orbit shift and the glass's ε∞, which are VASP's.", "check_against_measurements": {"summary": "This method failed its check, against internal photoemission from one group on 12 channels and photoemission from seven groups on silicon. Between channels, a change in the insulator's conduction edge over the channel's valence edge was 0.68 eV off (root mean square), where 0.5 was allowed and predicting no change gives 0.70. A change of insulator was 0.69 eV off for electrons, against 0.64, and 0.87 for holes, against 0.92. Without silica, both were about twice as far off as predicting no change. Against internal photoemission, the conduction edges of insulators other than silica lay 0.5 eV too low on silicon, on average, and 0.5 eV too high on germanium. Barriers for holes were 0.7 eV too high on average, and Al₂O₃'s and HfO₂'s on silicon 0.9 to 2.3 eV too high. Nine of the alloy channels weren't compared, SiGe among them. The channel's gap, which the barrier for electrons subtracts, is unchecked, as are the density, the permittivity and the bonds.", "properties": {}}, "caveats": ["The potential feels no long-range field, and it sets where the ions near the interface end up, and so the interface's dipole. Melting eight pairs again in r²SCAN moved their mean barriers by up to 0.7 eV, and the standard errors leave that out.", "A stack has a gap if r²SCAN gives it over 0.3 eV at its one k-point. The others are averaged in, and the mean is unsound if they are the majority.", "By our own rule, a cell is partly crystallised if its cations' strongest Bragg peak is over half a perfect crystal's. Glassy ones have 0.15 to 0.4 of it, and some lie between.", "The hybrid's gaps of these glasses can miss those of real films by about 2 eV either way. Silica's is 9.9 eV against a measured 8.9 (Afanas'ev and Stesmans, 2000)."], "this_stack": {"electron_barrier_ev": 3.087, "hole_barrier_ev": 2.337, "r2scan_gap_at_one_k_point_ev": 1.199}, "mean_of_all_stacks": {"electron_barrier_ev": 2.989, "hole_barrier_ev": 2.435, "percent_with_a_gap": 100.0}, "partly_crystallised": false, "strongest_bragg_peak_of_the_cations": 0.179, "mean_atom_of_the_channel_faces": {"bonds_to_insulator_anions": 2.062, "bonds_to_insulator_cations": 0.562, "bonds_along_the_face": 0.0, "share_with_under_four_bonds": 0.0}, "largest_force_left_ev_angstrom": 0.11, "quench_ps": 14.1, "structure_from_learned_potential": {"lattice_angstrom": [[12.219, 0.0, 0.0], [0.0, 12.219, 0.0], [0.0, 0.0, 34.883]], "sites_fractional": [["In", 0.0106, 0.0589, 0.4469], ["In", 0.2508, 0.2421, 0.428], ["In", 0.0009, 0.5357, 0.4401], ["In", 0.2418, 0.7273, 0.435], ["In", 0.4405, 0.9545, 0.4389], ["In", 0.7436, 0.249, 0.4346], ["In", 0.5265, 0.5095, 0.4443], ["In", 0.7405, 0.7605, 0.439], ["As", 0.1151, 0.3848, 0.3971], ["As", 0.3732, 0.1098, 0.3894], ["As", 0.1156, 0.8844, 0.403], ["As", 0.3799, 0.6107, 0.3934], ["As", 0.6241, 0.3808, 0.3936], ["As", 0.8759, 0.1285, 0.3932], ["As", 0.6101, 0.8794, 0.3961], ["As", 0.869, 0.6396, 0.3939], ["In", 0.0013, 0.2545, 0.3499], ["In", 0.2391, 0.989, 0.3496], ["In", 0.0039, 0.7589, 0.3515], ["In", 0.2479, 0.4973, 0.35], ["In", 0.5003, 0.2494, 0.35], ["In", 0.7456, 0.9971, 0.351], ["In", 0.4956, 0.7462, 0.3503], ["In", 0.7517, 0.5028, 0.3499], ["As", 0.125, 0.125, 0.3065], ["As", 0.375, 0.375, 0.3065], ["As", 0.125, 0.625, 0.3065], ["As", 0.375, 0.875, 0.3065], ["As", 0.625, 0.125, 0.3065], ["As", 0.875, 0.375, 0.3065], ["As", 0.625, 0.625, 0.3065], ["As", 0.875, 0.875, 0.3065], ["In", 0.0, 0.0, 0.2627], ["In", 0.25, 0.25, 0.2627], ["In", 0.0, 0.5, 0.2627], ["In", 0.25, 0.75, 0.2627], ["In", 0.5, 0.0, 0.2627], ["In", 0.75, 0.25, 0.2627], ["In", 0.5, 0.5, 0.2627], ["In", 0.75, 0.75, 0.2627], ["As", 0.125, 0.375, 0.2189], ["As", 0.375, 0.125, 0.2189], ["As", 0.125, 0.875, 0.2189], ["As", 0.375, 0.625, 0.2189], ["As", 0.625, 0.375, 0.2189], ["As", 0.875, 0.125, 0.2189], ["As", 0.625, 0.875, 0.2189], ["As", 0.875, 0.625, 0.2189], ["In", 0.0, 0.25, 0.1751], ["In", 0.25, 0.0, 0.1751], ["In", 0.0, 0.75, 0.1751], ["In", 0.25, 0.5, 0.1751], ["In", 0.5, 0.25, 0.1751], ["In", 0.75, 0.0, 0.1751], ["In", 0.5, 0.75, 0.1751], ["In", 0.75, 0.5, 0.1751], ["As", 0.125, 0.125, 0.1314], ["As", 0.375, 0.375, 0.1314], ["As", 0.125, 0.625, 0.1314], ["As", 0.375, 0.875, 0.1314], ["As", 0.625, 0.125, 0.1314], ["As", 0.875, 0.375, 0.1314], ["As", 0.625, 0.625, 0.1314], ["As", 0.875, 0.875, 0.1314], ["In", 0.0002, 0.003, 0.0868], ["In", 0.2484, 0.2522, 0.0885], ["In", 0.9964, 0.5047, 0.0886], ["In", 0.2538, 0.7529, 0.0888], ["In", 0.5026, 0.9946, 0.0852], ["In", 0.7549, 0.2465, 0.09], ["In", 0.4938, 0.5056, 0.0893], ["In", 0.7467, 0.7575, 0.0865], ["As", 0.1291, 0.3904, 0.044], ["As", 0.3652, 0.1211, 0.0462], ["As", 0.1363, 0.8836, 0.0429], ["As", 0.3924, 0.6445, 0.0446], ["As", 0.6312, 0.3796, 0.0497], ["As", 0.8805, 0.1382, 0.0413], ["As", 0.6437, 0.8881, 0.0363], ["As", 0.8792, 0.6351, 0.0441], ["In", 0.9889, 0.2873, 0.9999], ["In", 0.2442, 0.0072, 0.9922], ["In", 0.9999, 0.7728, 0.0015], ["In", 0.2241, 0.5588, 0.0093], ["In", 0.5075, 0.2464, 0.0125], ["In", 0.7336, 0.0644, 0.9909], ["In", 0.5582, 0.7243, 0.9958], ["In", 0.7541, 0.4988, 0.0056], ["Mg", 0.9772, 0.2412, 0.6275], ["O", 0.9585, 0.597, 0.8263], ["O", 0.4874, 0.2318, 0.8888], ["O", 0.3107, 0.3564, 0.8299], ["Mg", 0.7688, 0.4956, 0.7004], ["O", 0.5855, 0.1297, 0.9772], ["Mg", 0.144, 0.0917, 0.8345], ["Mg", 0.7407, 0.4085, 0.6058], ["O", 0.4447, 0.5555, 0.8205], ["O", 0.6261, 0.6491, 0.466], ["O", 0.62, 0.7657, 0.6233], ["Mg", 0.6476, 0.0641, 0.6639], ["Mg", 0.1553, 0.4614, 0.658], ["O", 0.1612, 0.7664, 0.6237], ["Mg", 0.941, 0.9093, 0.5196], ["Mg", 0.877, 0.4132, 0.5162], ["Mg", 0.5801, 0.2055, 0.8434], ["Mg", 0.9023, 0.1948, 0.5257], ["O", 0.4552, 0.2801, 0.751], ["O", 0.2713, 0.1531, 0.6862], ["O", 0.5313, 0.1749, 0.6729], ["O", 0.1263, 0.3241, 0.6153], ["O", 0.2939, 0.6413, 0.8854], ["Mg", 0.164, 0.8243, 0.5511], ["O", 0.5245, 0.7421, 0.8718], ["Mg", 0.1706, 0.3203, 0.7992], ["O", 0.8165, 0.8077, 0.8524], ["Mg", 0.1359, 0.6246, 0.5939], ["O", 0.3921, 0.0367, 0.4897], ["Mg", 0.4454, 0.401, 0.792], ["Mg", 0.7287, 0.3269, 0.7765], ["O", 0.2288, 0.1631, 0.5437], ["Mg", 0.5624, 0.4347, 0.5578], ["Mg", 0.4904, 0.8668, 0.9088], ["O", 0.5106, 0.7685, 0.5349], ["Mg", 0.7612, 0.0822, 0.8015], ["O", 0.2372, 0.1188, 0.8779], ["O", 0.788, 0.0707, 0.6937], ["O", 0.0714, 0.5065, 0.9124], ["Mg", 0.7291, 0.5575, 0.918], ["O", 0.7439, 0.1538, 0.5438], ["O", 0.7054, 0.5721, 0.8616], ["Mg", 0.5491, 0.5905, 0.8582], ["O", 0.8827, 0.4125, 0.9725], ["O", 0.4247, 0.6566, 0.6591], ["Mg", 0.9443, 0.4828, 0.7834], ["O", 0.0953, 0.6416, 0.9761], ["Mg", 0.0248, 0.3901, 0.5769], ["Mg", 0.0452, 0.8604, 0.7321], ["Mg", 0.4052, 0.566, 0.7063], ["Mg", 0.246, 0.5543, 0.5061], ["O", 0.2606, 0.0421, 0.8021], ["Mg", 0.6091, 0.0738, 0.567], ["Mg", 0.7299, 0.0459, 0.4958], ["O", 0.1119, 0.9315, 0.8481], ["O", 0.8979, 0.3706, 0.6107], ["O", 0.2423, 0.7131, 0.8077], ["O", 0.1455, 0.1544, 0.4674], ["O", 0.4622, 0.491, 0.9005], ["Mg", 0.231, 0.0501, 0.5034], ["Mg", 0.2334, 0.1938, 0.6329], ["O", 0.2484, 0.5307, 0.6185], ["O", 0.2309, 0.2253, 0.7582], ["Mg", 0.9532, 0.5188, 0.8752], ["Mg", 0.1877, 0.9162, 0.6522], ["O", 0.454, 0.7104, 0.7406], ["Mg", 0.6144, 0.7043, 0.7479], ["O", 0.3754, 0.8098, 0.4619], ["O", 0.2546, 0.4076, 0.5307], ["O", 0.7936, 0.8609, 0.4823], ["O", 0.404, 0.0182, 0.741], ["Mg", 0.4774, 0.1789, 0.4835], ["O", 0.901, 0.5319, 0.7311], ["Mg", 0.264, 0.6659, 0.6539], ["O", 0.9714, 0.2017, 0.6812], ["O", 0.2142, 0.6629, 0.5453], ["O", 0.5788, 0.4422, 0.4975], ["O", 0.3526, 0.2756, 0.6075], ["O", 0.4535, 0.0519, 0.576], ["Mg", 0.6921, 0.8349, 0.5258], ["O", 0.5991, 0.9213, 0.6884], ["Mg", 0.9522, 0.9233, 0.8491], ["Mg", 0.33, 0.2509, 0.8718], ["O", 0.1083, 0.4706, 0.7815], ["Mg", 0.8079, 0.8658, 0.7882], ["Mg", 0.2211, 0.0468, 0.746], ["O", 0.3941, 0.5616, 0.4856], ["Mg", 0.3491, 0.4063, 0.9402], ["O", 0.4641, 0.3171, 0.9608], ["Mg", 0.379, 0.0011, 0.8388], ["Mg", 0.2105, 0.4737, 0.7389], ["Mg", 0.7299, 0.9423, 0.721], ["Mg", 0.6556, 0.8306, 0.8593], ["Mg", 0.2623, 0.3947, 0.5881], ["Mg", 0.9651, 0.0186, 0.9425], ["O", 0.9175, 0.8651, 0.9632], ["Mg", 0.0431, 0.5992, 0.711], ["O", 0.0397, 0.9001, 0.6758], ["O", 0.6052, 0.3479, 0.8156], ["O", 0.9337, 0.3505, 0.8843], ["O", 0.7338, 0.4308, 0.5476], ["O", 0.3335, 0.0924, 0.9531], ["O", 0.8145, 0.298, 0.4855], ["Mg", 0.4535, 0.929, 0.5331], ["O", 0.4982, 0.2711, 0.5333], ["Mg", 0.5561, 0.3058, 0.7093], ["Mg", 0.4833, 0.2923, 0.6375], ["O", 0.1793, 0.3633, 0.7001], ["Mg", 0.4113, 0.6335, 0.9247], ["Mg", 0.4066, 0.3946, 0.5041], ["O", 0.8173, 0.1314, 0.9429], ["Mg", 0.9161, 0.5319, 0.6231], ["Mg", 0.7571, 0.0522, 0.8944], ["O", 0.9054, 0.0573, 0.4944], ["O", 0.3631, 0.9161, 0.6566], ["Mg", 0.1847, 0.6075, 0.924], ["Mg", 0.5202, 0.9817, 0.7796], ["O", 0.3217, 0.8608, 0.5618], ["O", 0.0587, 0.0675, 0.7353], ["O", 0.132, 0.6169, 0.4701], ["Mg", 0.8677, 0.8048, 0.9124], ["Mg", 0.8666, 0.7443, 0.5698], ["Mg", 0.8092, 0.6587, 0.8307], ["Mg", 0.3703, 0.7034, 0.5594], ["Mg", 0.5524, 0.3621, 0.915], ["O", 0.0026, 0.771, 0.5423], ["Mg", 0.3387, 0.5009, 0.858], ["Mg", 0.026, 0.6289, 0.5206], ["O", 0.7295, 0.6853, 0.547], ["O", 0.8646, 0.8596, 0.7341], ["O", 0.463, 0.7647, 0.9509], ["O", 0.051, 0.2312, 0.949], ["O", 0.0081, 0.3217, 0.5276], ["Mg", 0.1985, 0.1649, 0.9313], ["Mg", 0.4705, 0.1564, 0.9381], ["O", 0.7131, 0.3466, 0.7192], ["Mg", 0.4997, 0.812, 0.661], ["O", 0.4506, 0.4108, 0.6785], ["O", 0.0303, 0.594, 0.6543], ["Mg", 0.7071, 0.5633, 0.5098], ["Mg", 0.3434, 0.9673, 0.6026], ["Mg", 0.1105, 0.074, 0.57], ["Mg", 0.9012, 0.2661, 0.8369], ["O", 0.6103, 0.9712, 0.523], ["Mg", 0.4687, 0.5187, 0.6305], ["Mg", 0.3636, 0.7592, 0.85], ["O", 0.2044, 0.8835, 0.7462], ["Mg", 0.7356, 0.8752, 0.6139], ["O", 0.1094, 0.9638, 0.5271], ["Mg", 0.7292, 0.6788, 0.653], ["O", 0.7401, 0.7154, 0.7839], ["O", 0.2423, 0.3203, 0.9136], ["Mg", 0.3648, 0.8541, 0.7473], ["O", 0.0047, 0.5502, 0.5725], ["Mg", 0.7181, 0.4142, 0.8502], ["Mg", 0.8251, 0.2191, 0.7113], ["Mg", 0.8501, 0.6929, 0.7401], ["O", 0.4788, 0.5718, 0.5762], ["O", 0.7684, 0.5271, 0.6437], ["Mg", 0.8333, 0.3009, 0.9262], ["O", 0.3594, 0.4927, 0.7534], ["O", 0.581, 0.3918, 0.6111], ["O", 0.6284, 0.9489, 0.8951], ["O", 0.1988, 0.0403, 0.6152], ["O", 0.7454, 0.1636, 0.8505], ["Mg", 0.8244, 0.0587, 0.5807], ["O", 0.2097, 0.5885, 0.6998], ["O", 0.4141, 0.8689, 0.8038], ["O", 0.6972, 0.0307, 0.6128], ["O", 0.897, 0.9948, 0.8047], ["O", 0.8293, 0.1963, 0.7689], ["Mg", 0.9713, 0.55, 0.9536], ["Mg", 0.4784, 0.7039, 0.4856], ["Mg", 0.97, 0.1151, 0.7774], ["O", 0.0455, 0.2104, 0.8169], ["Mg", 0.0813, 0.3486, 0.9107], ["O", 0.3503, 0.8998, 0.8819], ["O", 0.8951, 0.9657, 0.8969], ["Mg", 0.5906, 0.6877, 0.5756], ["Mg", 0.0979, 0.6406, 0.7972], ["Mg", 0.1603, 0.2793, 0.5142], ["O", 0.6583, 0.5979, 0.9694], ["O", 0.6339, 0.1633, 0.47], ["O", 0.7104, 0.6512, 0.7078], ["Mg", 0.2093, 0.9632, 0.8954], ["O", 0.1304, 0.0077, 0.9447], ["O", 0.3015, 0.5469, 0.9572], ["O", 0.7066, 0.3919, 0.909], ["O", 0.8546, 0.7576, 0.6267], ["Mg", 0.2114, 0.8772, 0.8035], ["O", 0.6777, 0.9612, 0.777], ["Mg", 0.3263, 0.2957, 0.7144], ["Mg", 0.0069, 0.7664, 0.646], ["O", 0.3708, 0.2896, 0.465], ["O", 0.9635, 0.135, 0.5823], ["Mg", 0.9535, 0.0359, 0.6913], ["Mg", 0.3786, 0.1584, 0.777], ["Mg", 0.3663, 0.6338, 0.7811], ["Mg", 0.6708, 0.2851, 0.5152], ["O", 0.8352, 0.3961, 0.8113], ["O", 0.0237, 0.7084, 0.7513], ["O", 0.8748, 0.6303, 0.9175], ["Mg", 0.3814, 0.1883, 0.5619], ["O", 0.4872, 0.102, 0.8159], ["O", 0.8184, 0.9024, 0.5626], ["Mg", 0.1194, 0.2149, 0.7105], ["Mg", 0.4119, 0.0568, 0.6868], ["O", 0.9068, 0.5496, 0.4908]]}, "structure_after_r2scan": {"lattice_angstrom": [[12.219, 0.0, 0.0], [0.0, 12.219, 0.0], [0.0, 0.0, 34.883]], "sites_fractional": [["In", 0.014, 0.0462, 0.4464], ["In", 0.2541, 0.233, 0.4269], ["In", 0.0014, 0.5263, 0.4392], ["In", 0.2443, 0.7191, 0.4364], ["In", 0.4509, 0.9475, 0.44], ["In", 0.7428, 0.2364, 0.4336], ["In", 0.5204, 0.4976, 0.4433], ["In", 0.7382, 0.746, 0.4377], ["As", 0.1168, 0.3775, 0.3972], ["As", 0.3784, 0.1017, 0.389], ["As", 0.1182, 0.8774, 0.4035], ["As", 0.3796, 0.6072, 0.3925], ["As", 0.625, 0.3735, 0.3932], ["As", 0.8793, 0.1202, 0.3926], ["As", 0.6127, 0.8729, 0.3954], ["As", 0.8708, 0.6317, 0.3929], ["In", 0.9991, 0.2515, 0.3503], ["In", 0.2381, 0.9872, 0.3503], ["In", 0.0029, 0.7568, 0.352], ["In", 0.2457, 0.4947, 0.3503], ["In", 0.4981, 0.2465, 0.3504], ["In", 0.7448, 0.9952, 0.3513], ["In", 0.4936, 0.7445, 0.3504], ["In", 0.7494, 0.499, 0.3501], ["As", 0.125, 0.125, 0.3065], ["As", 0.375, 0.375, 0.3065], ["As", 0.125, 0.625, 0.3065], ["As", 0.375, 0.875, 0.3065], ["As", 0.625, 0.125, 0.3065], ["As", 0.875, 0.375, 0.3065], ["As", 0.625, 0.625, 0.3065], ["As", 0.875, 0.875, 0.3065], ["In", 0.0, 0.0, 0.2627], ["In", 0.25, 0.25, 0.2627], ["In", 0.0, 0.5, 0.2627], ["In", 0.25, 0.75, 0.2627], ["In", 0.5, 0.0, 0.2627], ["In", 0.75, 0.25, 0.2627], ["In", 0.5, 0.5, 0.2627], ["In", 0.75, 0.75, 0.2627], ["As", 0.125, 0.375, 0.2189], ["As", 0.375, 0.125, 0.2189], ["As", 0.125, 0.875, 0.2189], ["As", 0.375, 0.625, 0.2189], ["As", 0.625, 0.375, 0.2189], ["As", 0.875, 0.125, 0.2189], ["As", 0.625, 0.875, 0.2189], ["As", 0.875, 0.625, 0.2189], ["In", 0.0, 0.25, 0.1751], ["In", 0.25, 0.0, 0.1751], ["In", 0.0, 0.75, 0.1751], ["In", 0.25, 0.5, 0.1751], ["In", 0.5, 0.25, 0.1751], ["In", 0.75, 0.0, 0.1751], ["In", 0.5, 0.75, 0.1751], ["In", 0.75, 0.5, 0.1751], ["As", 0.125, 0.125, 0.1314], ["As", 0.375, 0.375, 0.1314], ["As", 0.125, 0.625, 0.1314], ["As", 0.375, 0.875, 0.1314], ["As", 0.625, 0.125, 0.1314], ["As", 0.875, 0.375, 0.1314], ["As", 0.625, 0.625, 0.1314], ["As", 0.875, 0.875, 0.1314], ["In", 0.0007, 0.0009, 0.0862], ["In", 0.2518, 0.2487, 0.0879], ["In", 0.0003, 0.4995, 0.0879], ["In", 0.2568, 0.7491, 0.0883], ["In", 0.5027, 0.9929, 0.0844], ["In", 0.7562, 0.2448, 0.089], ["In", 0.4963, 0.5022, 0.0885], ["In", 0.7484, 0.7546, 0.0856], ["As", 0.131, 0.3835, 0.0429], ["As", 0.3607, 0.1126, 0.0449], ["As", 0.1326, 0.8736, 0.0425], ["As", 0.3928, 0.6391, 0.0434], ["As", 0.6293, 0.3731, 0.048], ["As", 0.8787, 0.1308, 0.0404], ["As", 0.6411, 0.8791, 0.0348], ["As", 0.8771, 0.6245, 0.0439], ["In", 0.9916, 0.2761, 0.999], ["In", 0.2389, 0.9898, 0.9906], ["In", 0.0011, 0.7539, 0.0007], ["In", 0.2278, 0.549, 0.0072], ["In", 0.506, 0.2363, 0.0117], ["In", 0.7328, 0.0502, 0.99], ["In", 0.5591, 0.7099, 0.9937], ["In", 0.7563, 0.4872, 0.0036], ["Mg", 0.9753, 0.2167, 0.626], ["O", 0.9555, 0.571, 0.8243], ["O", 0.4876, 0.2061, 0.888], ["O", 0.31, 0.3287, 0.8278], ["Mg", 0.7676, 0.4676, 0.6984], ["O", 0.5849, 0.1176, 0.9777], ["Mg", 0.1419, 0.0642, 0.8332], ["Mg", 0.7384, 0.3842, 0.6036], ["O", 0.4426, 0.5277, 0.818], ["O", 0.6231, 0.6363, 0.4639], ["O", 0.611, 0.7306, 0.6218], ["Mg", 0.6474, 0.0481, 0.6621], ["Mg", 0.1553, 0.4327, 0.6559], ["O", 0.1582, 0.7451, 0.6221], ["Mg", 0.9382, 0.8918, 0.5178], ["Mg", 0.8772, 0.3957, 0.5152], ["Mg", 0.5779, 0.1781, 0.8419], ["Mg", 0.8991, 0.1741, 0.5248], ["O", 0.4539, 0.2524, 0.7495], ["O", 0.2691, 0.1289, 0.6842], ["O", 0.5276, 0.1512, 0.6714], ["O", 0.1251, 0.3, 0.6137], ["O", 0.2933, 0.6154, 0.8827], ["Mg", 0.1588, 0.8053, 0.5504], ["O", 0.5197, 0.7107, 0.8729], ["Mg", 0.1693, 0.2918, 0.7978], ["O", 0.8115, 0.7798, 0.8513], ["Mg", 0.1297, 0.6027, 0.5928], ["O", 0.39, 0.0294, 0.4881], ["Mg", 0.4423, 0.3729, 0.7901], ["Mg", 0.7265, 0.2997, 0.7752], ["O", 0.2271, 0.145, 0.5419], ["Mg", 0.5595, 0.4116, 0.5562], ["Mg", 0.485, 0.8425, 0.9077], ["O", 0.5063, 0.7503, 0.5347], ["Mg", 0.7585, 0.0555, 0.7993], ["O", 0.2361, 0.0928, 0.8763], ["O", 0.7883, 0.0483, 0.6916], ["O", 0.0713, 0.4863, 0.9105], ["Mg", 0.7267, 0.5351, 0.9157], ["O", 0.7416, 0.1311, 0.5417], ["O", 0.7024, 0.5462, 0.8594], ["Mg", 0.5459, 0.5613, 0.8562], ["O", 0.8829, 0.3977, 0.9715], ["O", 0.4178, 0.6304, 0.6576], ["Mg", 0.9415, 0.4557, 0.7815], ["O", 0.0961, 0.6256, 0.9739], ["Mg", 0.0244, 0.3638, 0.575], ["Mg", 0.0401, 0.8344, 0.7302], ["Mg", 0.4008, 0.5369, 0.704], ["Mg", 0.2401, 0.5389, 0.5049], ["O", 0.2565, 0.0106, 0.8006], ["Mg", 0.6076, 0.0492, 0.564], ["Mg", 0.7297, 0.025, 0.4933], ["O", 0.107, 0.9038, 0.8475], ["O", 0.8953, 0.3438, 0.6077], ["O", 0.2398, 0.6861, 0.8051], ["O", 0.1492, 0.1435, 0.4656], ["O", 0.4614, 0.466, 0.8982], ["Mg", 0.2302, 0.0335, 0.5015], ["Mg", 0.2317, 0.1718, 0.6312], ["O", 0.2427, 0.5073, 0.6163], ["O", 0.2295, 0.1958, 0.7568], ["Mg", 0.9516, 0.4951, 0.8735], ["Mg", 0.1855, 0.8932, 0.65], ["O", 0.4509, 0.6827, 0.7388], ["Mg", 0.6111, 0.6723, 0.7465], ["O", 0.3799, 0.8027, 0.4612], ["O", 0.2516, 0.3895, 0.528], ["O", 0.7909, 0.8477, 0.4799], ["O", 0.4058, 0.9883, 0.7388], ["Mg", 0.4773, 0.1705, 0.4814], ["O", 0.8996, 0.5039, 0.7289], ["Mg", 0.2579, 0.6405, 0.6523], ["O", 0.9715, 0.1789, 0.6798], ["O", 0.2089, 0.6448, 0.5446], ["O", 0.5737, 0.4318, 0.496], ["O", 0.3508, 0.2544, 0.6056], ["O", 0.4516, 0.0316, 0.5733], ["Mg", 0.6901, 0.819, 0.5244], ["O", 0.6209, 0.8888, 0.6776], ["Mg", 0.9469, 0.8965, 0.8474], ["Mg", 0.3307, 0.2241, 0.8697], ["O", 0.1053, 0.4415, 0.7808], ["Mg", 0.8025, 0.8389, 0.7857], ["Mg", 0.2157, 0.019, 0.7451], ["O", 0.387, 0.5523, 0.4833], ["Mg", 0.3481, 0.3869, 0.9376], ["O", 0.4622, 0.2988, 0.9593], ["Mg", 0.3748, 0.9728, 0.8371], ["Mg", 0.2038, 0.4475, 0.7371], ["Mg", 0.7326, 0.9168, 0.7176], ["Mg", 0.6519, 0.7985, 0.86], ["Mg", 0.2607, 0.3737, 0.5858], ["Mg", 0.9611, 0.9895, 0.9408], ["O", 0.9169, 0.8386, 0.9611], ["Mg", 0.0386, 0.5753, 0.7075], ["O", 0.038, 0.8789, 0.6741], ["O", 0.6031, 0.3207, 0.8143], ["O", 0.934, 0.326, 0.8831], ["O", 0.7309, 0.4093, 0.5457], ["O", 0.3306, 0.0742, 0.9527], ["O", 0.813, 0.2813, 0.4845], ["Mg", 0.4482, 0.9103, 0.5308], ["O", 0.496, 0.2571, 0.5315], ["Mg", 0.554, 0.2813, 0.708], ["Mg", 0.4811, 0.27, 0.6359], ["O", 0.1774, 0.3363, 0.6985], ["Mg", 0.414, 0.6131, 0.9211], ["Mg", 0.4048, 0.3846, 0.5029], ["O", 0.8173, 0.1083, 0.9414], ["Mg", 0.9153, 0.504, 0.6205], ["Mg", 0.7534, 0.0254, 0.893], ["O", 0.9056, 0.0409, 0.4916], ["O", 0.3642, 0.8935, 0.6543], ["Mg", 0.1856, 0.5868, 0.9217], ["Mg", 0.5189, 0.9536, 0.7791], ["O", 0.3162, 0.8435, 0.5591], ["O", 0.0555, 0.0417, 0.7339], ["O", 0.1303, 0.6089, 0.4687], ["Mg", 0.8642, 0.7779, 0.9108], ["Mg", 0.8544, 0.7392, 0.5709], ["Mg", 0.8064, 0.6325, 0.8285], ["Mg", 0.3654, 0.6854, 0.5589], ["Mg", 0.5517, 0.3383, 0.9132], ["O", 0.9963, 0.7534, 0.5438], ["Mg", 0.3361, 0.4741, 0.8555], ["Mg", 0.0173, 0.6122, 0.5214], ["O", 0.7271, 0.6671, 0.5446], ["O", 0.8619, 0.8309, 0.7321], ["O", 0.4572, 0.7436, 0.9503], ["O", 0.056, 0.2182, 0.9492], ["O", 0.0062, 0.2991, 0.5255], ["Mg", 0.1968, 0.1444, 0.9291], ["Mg", 0.4687, 0.1374, 0.9385], ["O", 0.7116, 0.3199, 0.7176], ["Mg", 0.494, 0.782, 0.6588], ["O", 0.4498, 0.3871, 0.677], ["O", 0.0236, 0.5769, 0.651], ["Mg", 0.7028, 0.5447, 0.5081], ["Mg", 0.3422, 0.9469, 0.6005], ["Mg", 0.1091, 0.054, 0.5679], ["Mg", 0.9008, 0.2408, 0.8358], ["O", 0.603, 0.9518, 0.5176], ["Mg", 0.4695, 0.4972, 0.6285], ["Mg", 0.3615, 0.733, 0.8476], ["O", 0.2003, 0.8563, 0.7448], ["Mg", 0.71, 0.8579, 0.6263], ["O", 0.1076, 0.9447, 0.5238], ["Mg", 0.7256, 0.6503, 0.6512], ["O", 0.7367, 0.6878, 0.7819], ["O", 0.2432, 0.2987, 0.9106], ["Mg", 0.3611, 0.8261, 0.7475], ["O", 0.0039, 0.5223, 0.57], ["Mg", 0.7158, 0.3883, 0.8485], ["Mg", 0.826, 0.1949, 0.7103], ["Mg", 0.847, 0.6652, 0.738], ["O", 0.474, 0.5476, 0.5736], ["O", 0.769, 0.5009, 0.6416], ["Mg", 0.8335, 0.2786, 0.925], ["O", 0.3537, 0.4629, 0.7509], ["O", 0.5793, 0.3688, 0.6094], ["O", 0.6266, 0.9187, 0.8953], ["O", 0.1972, 0.0183, 0.613], ["O", 0.7417, 0.1347, 0.8489], ["Mg", 0.8214, 0.0343, 0.58], ["O", 0.2031, 0.5599, 0.6974], ["O", 0.4167, 0.8409, 0.8033], ["O", 0.6915, 0.0117, 0.6107], ["O", 0.8929, 0.9666, 0.8027], ["O", 0.8277, 0.1701, 0.7675], ["Mg", 0.9724, 0.5321, 0.9515], ["Mg", 0.4773, 0.6911, 0.4848], ["Mg", 0.9674, 0.088, 0.7762], ["O", 0.0433, 0.1821, 0.8158], ["Mg", 0.0829, 0.3291, 0.9086], ["O", 0.3457, 0.8729, 0.8806], ["O", 0.8904, 0.939, 0.8953], ["Mg", 0.5876, 0.6638, 0.5728], ["Mg", 0.0949, 0.6131, 0.7949], ["Mg", 0.1574, 0.26, 0.5123], ["O", 0.6597, 0.5842, 0.967], ["O", 0.6328, 0.1479, 0.4677], ["O", 0.7061, 0.6206, 0.7062], ["Mg", 0.2048, 0.9378, 0.894], ["O", 0.1264, 0.9871, 0.9429], ["O", 0.3026, 0.5277, 0.9554], ["O", 0.7063, 0.3687, 0.9079], ["O", 0.8433, 0.7475, 0.6277], ["Mg", 0.2017, 0.8485, 0.8022], ["O", 0.6754, 0.9371, 0.7728], ["Mg", 0.3241, 0.2716, 0.7137], ["Mg", 0.9999, 0.7471, 0.6441], ["O", 0.3794, 0.2863, 0.4607], ["O", 0.9614, 0.1114, 0.5806], ["Mg", 0.9538, 0.014, 0.6892], ["Mg", 0.3773, 0.1303, 0.7751], ["Mg", 0.3624, 0.604, 0.7788], ["Mg", 0.6721, 0.2642, 0.5145], ["O", 0.8329, 0.3692, 0.81], ["O", 0.0211, 0.681, 0.749], ["O", 0.8727, 0.6061, 0.9153], ["Mg", 0.3809, 0.1688, 0.5598], ["O", 0.4832, 0.0748, 0.8149], ["O", 0.8138, 0.8892, 0.5571], ["Mg", 0.1183, 0.189, 0.7093], ["Mg", 0.4048, 0.0345, 0.685], ["O", 0.9064, 0.5319, 0.4889]]}, "definitions": "The barrier for holes is the channel's valence edge less the insulator's, and that for electrons is the insulator's conduction edge less the channel's. By our own rule, the glass's valence edge passes over one filled level for every 20 anions, which in oxides usually puts it 0.2 to 0.7 eV under the highest, and with nitrogen can put it further. Its conduction edge passes over up to as many empty levels that are spread over fewer than ten atoms.", "run_times": ["r²SCAN and HSE06 on the channel's crystal in our DFT code (8 atoms): 52 s on 16 vCPUs (AMD EPYC).", "melt, quench and vibrations of the glass with PET-MAD, 6 runs (132 atoms): 2,167 to 2,276 s each on 4 vCPUs (AMD EPYC).", "r²SCAN relaxation of the glass in our DFT code, 6 runs (132 atoms): 111 to 925 s each on 16 vCPUs (AMD EPYC, Intel Xeon).", "levels of the glass in our DFT code, once with HSE06 and twice with dielectric-dependent PBE0, 6 runs (132 atoms): 323 to 548 s each on 16 vCPUs (AMD EPYC).", "melt and quench of the insulator on the channel with PET-MAD, 10 runs (296 atoms): 781 to 3,601 s each on 16 vCPUs (AMD EPYC, Intel Xeon).", "r²SCAN relaxation of the stack in our DFT code, 10 runs (296 atoms): 312 to 749 s each on 16 vCPUs (AMD EPYC, Intel Xeon)."]}